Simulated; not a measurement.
{"formula": "NiPt12Cu6", "space_group": "R-3", "property": "plasma frequency and Fermi velocity", "method": {"name": "r²SCAN", "program": "The DFT code and BoltzTraP2 26.3.1", "known_error": "In our tests on 28 metals, its plasma frequencies missed the measured ones by 13% in the median and were mostly too high, most of all in the magnets Fe and FeSn, at 1.7 and 2.6 times the measured."}, "notes": ["BoltzTraP2 interpolated the bands from 10451 irreducible k-points. The sums over the Fermi surface are at 300 K, without spin–orbit coupling. The plasma frequency is Drude's, unscreened. All electrons are taken to have one mean free path λ, which isn't calculated. Correlations that make electrons heavier are left out.", "These are the figures of the magnetic order that is given, and can change much with that order.", "The remaining notes are on the crystal's structure and ground state.", "r²SCAN can give a metal moments that are too large, or that the real one lacks, and can choose the wrong order."], "structure": {"cell": {"a": 11.781, "c": 6.64}, "sites": [["Ni", "3a", 0, 0, 0], ["Pt", "18f", 0.0172, 0.1423, 0.6663], ["Pt", "18f", 0.07, 0.5621, 0.6686], ["Cu", "18f", 0.0355, 0.2825, 0.3332]], "relaxed_in": "r²SCAN", "starting_structure": "a calculated one from the Alexandria database"}, "values": {"plasma_frequency_eV": 2.66, "rms_fermi_velocity_1e5_m_per_s": 2.25, "resistivity_times_mean_free_path_1e-16_ohm_m2": 17.8, "lowest_plasma_frequency_eV": 2.59, "highest_plasma_frequency_eV": 2.78, "resistivity_times_mean_free_path_along_best_axis_1e-16_ohm_m2": 16.6, "resistivity_times_mean_free_path_along_worst_axis_1e-16_ohm_m2": 18.5, "spin_polarisation_of_current_percent": 1}, "ground_state": {"method": "r²SCAN", "program": "dft", "energy_above_hull_meV_per_atom": 34, "magnetic_order": "ferromagnetic"}, "notes_on_the_results": {"notes": ["The plasma frequency is 2.59 eV in the ab plane and 2.78 along c, with a root mean square of 2.66.", "The resistivity times λ is 18.5 × 10⁻¹⁶ Ω m² in the ab plane and 16.6 along c, with a harmonic mean of 17.8.", "The mean plasma frequency is 1.89 eV for the majority spin and 1.87 eV for the minority spin, which add in squares. In these sums the two spins have 0.35 and 0.40 states per eV and atom, with root-mean-square velocities of 2.35 and 2.16 × 10⁵ m/s. With one relaxation time, the current's spin polarisation is 1%, in favour of the majority spin."]}, "run_times": {"this_property": ["r²SCAN single point with band energies, 72 runs (19 atoms, 392 k-points, spin-polarised): from 72 s (bands at 60 k-points) to 5.0 min (bands at 160 k-points) on 16 vCPUs, summing to 3.3 h.", "BoltzTraP2, band interpolation and Boltzmann transport, 4 runs (19 atoms): from 6 s (24 bands, 60 irreducible k-points) to 24 s (27 bands, 1,128 irreducible k-points) on 4 vCPUs (Intel Xeon), summing to 47 s.", "BoltzTraP2, band interpolation and Boltzmann transport, 2 runs (19 atoms, 27 bands): 49 s (3,299 irreducible k-points) and 6.0 min (10,451 irreducible k-points) on 32 vCPUs.", "Together these used 56 vCPU-hours."]}}